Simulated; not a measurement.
{"formula": "BaCa(CO3)2", "space_group": "P321", "property": "point defect", "of": {"defect": "Ba vacancy"}, "method": {"name": "r²SCAN supercell at one k-point, searched from several starting structures in PBEsol, corrected for its size, and set against HSE06's band edges", "program": "VASP 6.6.1, with our DFT code for the band edges and the permittivity, and pydefect 0.10.1 for the correction"}, "notes": ["Charges from +2 to −2 were calculated, in a supercell of 90 atoms whose images lie 10.6 Å apart. There, at one mean-value k-point, away from Γ, VASP relaxed 41 defect structures with PBEsol, and then, with r²SCAN, the best at each charge that the defect held. A relaxation stops, often at its first step in the second functional, once it is predicted to gain under 4 meV more in the first or 8 meV in the second, and that gain is counted. One that runs out of steps may have up to 50 meV left. The size correction (after Kumagai and Oba) uses a static permittivity of 7.0 to 7.9 by axis.", "The remaining notes are on the crystal's structure and ground state.", "The gap in r²SCAN is typically 20 to 30% too narrow, by our tests."], "caution": "Some of these results are doubtful; see the notes after them.", "values": {"stable_charges": null, "transition_levels": null, "formation_energy_with_fermi_level_at_valence_band_top_eV": null, "formation_energy_with_fermi_level_in_mid_gap_eV": null}, "structure": {"cell": {"a": 8.69, "c": 6.125}, "sites": [["Ba", "3e", 0.3122, 0, 0], ["Ca", "3f", 0.6387, 0, 0.5], ["C", "2c", 0, 0, 0.2656], ["C", "2d", "1/3", "2/3", 0.1833], ["C", "2d", "1/3", "2/3", 0.6439], ["O", "6g", 0.0051, 0.8547, 0.2593], ["O", "6g", 0.1791, 0.6539, 0.1807], ["O", "6g", 0.1902, 0.5139, 0.6401]], "relaxed_in": "r²SCAN", "starting_structure": "a measured one from the Crystallography Open Database"}, "ground_state": {"method": "r²SCAN", "program": "our DFT code", "energy_above_hull_meV_per_atom": 0, "magnetic_order": "none"}, "notes_on_the_results": {"notes": ["The band edges are HSE06's, by our DFT code, 6.1 eV apart. Aligned by the mean electrostatic potential, HSE06's valence-band top lies 0.88 eV below r²SCAN's, and its conduction-band bottom 0.47 eV above r²SCAN's, whose gap is 4.75 eV with the supercell's settings. Unless it is said below, a deep level stays put while those edges move, so its depth changes by that edge's shift.", "The defect's levels aren't settled, since at a charge of +1 a run didn't finish or didn't settle.", "The study goes on without counting those runs of the defect, so none of the numbers below is settled. That leaves no calculated state at a charge of +1, though one there may be stable. It may lie far lower, so any formation energy below may be far too high, and any charge beyond those that were calculated is a guess. As the Fermi level rises through the gap, the defect's charge goes from 0 to −1, then −2. (0/−1) isn't settled: at a charge of 0, a further hole may well be held like the one before it, but this method can't show by how much. (−1/−2) lies 2.26 eV above the valence-band top and 3.83 eV below the conduction-band bottom: its hole traps itself on and around one O (one with 1 Ba, 1 C and 1 Ca neighbours). That comes from the closed shell's own orbital, counted from the band edge, which avoids the self-interaction that spreads such a carrier. This level moves with that edge, so HSE06's shift is no part of its depth. It isn't known whether the defect can turn positive.", "At a charge of −2, its 10 nearest O (at first 2.79 to 2.87 Å away) move about 0.15 Å outwards, and its 4 nearest C (at first 3.16 to 3.20 Å away) move about 0.1 Å outwards. At a charge of −1 the defect has the trapped hole. 55% of its orbital is on one O, with 41% in all on two more O nearby. The first O's bond to C, of 1.27 Å, lengthens by 0.01 Å, its bond to Ca, of 2.30 Å, lengthens by 0.23 Å, and its bond to Ba, of 2.84 Å, lengthens by 0.17 Å. The O moves 0.23 Å relative to those neighbours.", "Formation energy, not settled: 0.33 eV with the Fermi level in mid-gap (3.91 eV or less at the valence-band top and −5.77 eV at the conduction-band bottom), under the conditions of growth that favour the defect most, with a chemical potential, counted from the element at 0 K, of −7.06 eV for Ba, in equilibrium with O₂ gas at 1000 K and 1 bar, solid BaCO₃ from the Materials Project and solid CO₂ from the Materials Project. Under the conditions that favour it least, it costs 3.40 eV more. Where the energy is below zero, the defect would form until it had moved the Fermi level.", "At a charge of −1 the defect can capture an electron from the conduction-band bottom, which frees 3.83 eV. Its luminescence isn't settled, since its levels aren't, so these numbers are only for information. The atoms then move, by 4.0 amu^½ Å in mass-weighted distance, and give 1.29 eV to phonons, so the emission peaks at 2.54 eV. Of that relaxation, 0.43 eV is the correction for the cell's size, mostly for the ions' polarisation beyond it. The motion and its forces are only those within the cell. By the forces that set off that motion, the phonons' mean energy is 80 meV, and so the Huang–Rhys factor is 16. That makes the band 0.76 eV wide at half its height in the cold, and 0.79 eV at 300 K. The two states' parabolas cross 1.3 eV up, which is the classical barrier to capture without light. Any error in HSE06's gap passes into these energies.", "At a charge of +2 and 0 at least one starting structure didn't settle, or rearranged the whole cell, and is left out. At a charge of 0 or above, the vacancy's holes can bond the anions around it in many ways. So further starting structures brought those anions together, or moved one towards the empty site. The most promising new structures, if any, were also relaxed in r²SCAN, and count where it finds them clearly lower. A still lower one isn't ruled out.", "These further numbers aren't settled. A state at a charge of 0 isn't counted, since this method can't put a further, loosely held hole on the same footing as the trapped first one. If it is counted, then by r²SCAN's own states, at +2, 0, −1 and −2, without the trapped one, (0/−1) lies 1.20 eV above the valence-band top.", "Another form of this crystal is 3 meV per atom lower, so this one may be unstable to a distortion that this supercell can't hold."], "on_the_method": {"known_error": "This sort of defect wasn't checked systematically, but donors' levels deeper than 0.1 eV were 0.4 eV from measured ones on average, and anion vacancies' 0.6 eV; formation energies were 0.5 eV off for Schottky and Frenkel pairs, nearly all in halides, and a like calculation of neutral oxygen vacancies was 0.8 eV off."}}, "run_times": {"this_property": ["Our DFT code, r²SCAN single point (30 atoms, 36 k-points): 22 s on 4 vCPUs (AMD EPYC).", "Our DFT code, HSE06 single point (30 atoms, 18 k-points): 71 s on 16 vCPUs (AMD EPYC).", "Our DFT code, r²SCAN single point with band energies (30 atoms, 60 k-points, bands at 4 k-points): 23 s on 4 vCPUs (AMD EPYC).", "Our DFT code, r²SCAN DFPT Γ-point phonons, permittivity and Born charges with their ground state (30 atoms, 36 k-points, further k-points of its own for the field's response): 93 s on 16 vCPUs (AMD EPYC).", "pydefect, finite-size charge corrections, 30 runs: 2 to 4 s each on 4 vCPUs, summing to 75 s.", "Its runs, timed or not, include those on the perfect crystal, and any on an element, but not those behind its hull of competing phases."]}}